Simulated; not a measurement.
{"material": "amorphous In₈₅Ge₁₅ oxide", "family": "amorphous oxide semiconductors", "design": {"base": "In", "second": "Ge", "second_percent": 15, "third": null, "third_percent": 0, "fourth": null, "fourth_percent": 0}, "nominal_atomic_percent": {"Ge": 5.83, "In": 33.01, "O": 61.17}, "method": "The learned potential PET-MAD-S 1.6 cooled 6 melts of about 103 atoms (starting temperature 2900 to 3500 K) at 65 to 210 K/ps, with its pressure corrected to DFT's, to 45% of their starting temperature, and then to 300 K in a few ps. r²SCAN+rVV10 then relaxed each glass's atoms and volume at 0 K. Springs kept the hot anions from pairing. So fast a quench leaves more disorder than a real glass has, and the composition may really crystallise or unmix. VASP then calculated the cells in r²SCAN+rVV10 at one k-point, without spin. A cell counts as relaxed if no force is over 0.15 eV/Å. A learned potential proposes how the ions follow a strain or a field, and directions in which it slides are pinned. That can leave one cell's modulus a fifth too high. The moduli are Voigt's averages, an upper bound. Neighbours are counted within 1.32 times the cation's usual distance to its three nearest anions, and their means are over the cations. The mean bond length averages each kind of bond's median. The formation energy is from the elements' crystals and molecules, whose runs had their own cutoff and k-meshes, with no correction. The electrons' responses are plain r²SCAN's. ε∞ is from our DFT code, by perturbation theory on a 3×3×3 mesh, with the cells as VASP had relaxed them. The ions' part of κ is VASP's, with Born charges from a finite field at one k-point. The spectrum is VASP's, of independent electrons on a 3×3×3 mesh, with the empty bands raised by HSE06's shift. Tauc's line is fitted where α is 30,000 to 200,000 per cm, and no gap is given where it ends well below the cells' lowest transitions. The index is at 633 nm, from our DFT code's ε∞, with that spectrum's dispersion.", "check_against_measurements": {"summary": "Against measurements on dense films and bulk glasses of oxides and oxynitrides, this method's mean error, and its root-mean-square error in a change, were: density 1% low and 5% (45 cases); Young's modulus 18% low and 21% (29 cases); index 1% high and 3% (34 cases); dielectric constant κ 3% low and 37% (76 cases); Tauc gap 13% low and 23% (31 cases, and 1 with no value). Over amorphous materials of all sorts, they were 1% high and 2% for 50 bond lengths, and 1% high and 13% for 53 coordination numbers. No formation energy or thermal conductivity was compared. Those cases had ε∞ from VASP's finite field at one k-point, so the index and κ with our DFT code's ε∞ haven't been compared with measurements.", "properties": {"density": {"bar": "met", "least_change_taken_as_resolved": "12%"}, "Young's modulus": {"bar": "missed, with an error in a change of 21% (23% among films), against a bar of 11% and 64% for predicting no change", "least_change_taken_as_resolved": "26%"}, "refractive index": {"bar": "missed, with an error in a change of 4.1% among films, against a bar of 3.5% and 19% for predicting no change", "least_change_taken_as_resolved": "7%"}, "dielectric constant κ": {"bar": "missed, with an error in a change of 37% (45% among films), against a bar of 15% and 90% for predicting no change", "least_change_taken_as_resolved": "57%"}, "mean bond length": {"bar": "missed, with an error in a change of 2.7% among films, against a bar of 2% and 22% for predicting no change", "least_change_taken_as_resolved": "4%"}, "mean coordination number": {"bar": "missed, with an error in a change of 13% (15% among films), against a bar of 10% and 69% for predicting no change", "least_change_taken_as_resolved": "17%"}}}, "density_g_per_cm3": {"mean": 6.533, "standard_error": 0.024, "cells": 6}, "youngs_modulus_gpa": {"mean": 106.231, "standard_error": 2.324, "cells": 6}, "refractive_index": {"mean": 2.135, "standard_error": 0.01, "cells": 4}, "static_dielectric_constant": {"mean": 15.284, "standard_error": 0.709, "cells": 4}, "mean_coordination": {"mean": 5.5, "standard_error": 0.024, "cells": 6}, "mean_bond_length_angstrom": {"mean": 2.116, "standard_error": 0.004, "cells": 6}, "formation_energy_ev_per_atom": {"mean": -1.785, "standard_error": 0.004, "cells": 6}, "reuss_lower_bound_on_youngs_modulus_gpa": 93.148, "neighbours": {"Ge": {"O": {"number": 4.472, "median_distance_angstrom": 1.786}}, "In": {"O": {"number": 5.681, "median_distance_angstrom": 2.162}}, "O": {"Ge": {"number": 0.426, "median_distance_angstrom": 1.786}, "In": {"number": 3.066, "median_distance_angstrom": 2.162}}}, "notes_on_the_results": {"remarks": ["1 of the 6 melts showed Bragg peaks at first, and ended amorphous only when cooled again, faster.", "HSE06's highest filled and lowest empty levels at Γ, which may be a defect's, lie 2.33, 2.46, 2.33, 2.02 eV apart in the cells. It puts the six levels on each side of the gap 1.08 eV further apart, on average, than r²SCAN does.", "No Tauc gap is given, since the fitted line ends below the cells' lowest transitions.", "The cells' own indices are 2.139, 2.105, 2.143, 2.150, and those cells' mean density is 6.522 g/cm³."]}, "run_times": ["r²SCAN response to a field in our DFT code, 4 runs (103 atoms): 29 to 34 s each on one H100."]}